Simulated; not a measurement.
{"formula": "TiV5Mo6", "space_group": "Immm", "property": "relaxed structure and formation energy", "method": {"name": "r²SCAN", "program": "dft", "known_error": "On alloys and other crystals with few anions or none in our tests, it missed measured formation enthalpies by 0.05 eV per atom and volumes by 1.5% on average. Its competing phases and elements may have used any of our builds. Put on one zero, their energies agreed within 0.13 meV per atom in nine of ten, but about one magnetic run in fifty ended in another state."}, "notes": ["A learned potential took the relaxation's first steps, and DFT finished it. No distortion of lower symmetry was looked for, except any that an order of spins or orbitals brings, so the crystal may be unstable against one.", "The hull is built from a list of measured and predicted phases of these elements, in the same method. Most of those were relaxed by a learned potential and then loosely by DFT, which in a few left the potential's cell as it was.", "In our tests the cohesive energies of 22 transition metals missed by 0.4 eV per atom on average, and a compound carries its elements' errors in proportion.", "The states at the Fermi level are averaged over about 0.1 eV.", "A label such as V1 counts that element's sites, in the structure's order.", "The formation energy is relative to ω-Ti (lower in r²SCAN than its usual form), bcc V and bcc Mo.", "Our list of phases has no other structure of this formula, so none was compared."], "values": {"formation_energy_eV_per_atom": -0.104, "energy_above_hull_meV_per_atom": 27, "cohesive_energy_eV_per_atom": 5.26, "band_gap_eV": 0.0, "states_at_fermi_level_per_eV_per_atom": 0.88, "unenhanced_sommerfeld_coefficient_mJ_per_K2_per_mol_of_atoms": 2.07, "density_g_per_cm3": 8.39, "volume_Å3_per_atom": 14.49, "magnetic_order": "none", "dimensions_of_bonding": 3, "is_polar": false, "nearest_neighbours_Å": {"V–Mo": 2.63, "Ti–Mo": 2.68}, "neighbours": {"Ti": "8 Mo (4 at 2.68 and 4 at 2.69 Å) and 6 V at 3.07 Å", "V1": "8 Mo (4 at 2.64 and 4 at 2.67 Å), 2 Ti at 3.07 Å and 4 V at 3.07 Å", "V2": "8 Mo (4 at 2.64 and 4 at 2.65 Å) and 6 V at 3.07 Å", "V3": "8 Mo (2 at 2.63, 4 at 2.67 and 2 at 2.68 Å), 4 V at 3.07 Å and 2 Ti at 3.07 Å", "Mo1": "6 V (4 at 2.64 and 2 at 2.68 Å), 2 Ti at 2.68 Å and 6 Mo (1 at 3.01, 4 at 3.09 and 1 at 3.14 Å)", "Mo2": "7 V at 2.63 to 2.67 Å, 1 Ti at 2.69 Å and 6 Mo at 3.03 to 3.10 Å"}, "lowest_mixture_of_other_formulas": [{"formula": "V3Mo2", "space_group": "R-3m", "share_of_atoms": 0.417, "formation_energy_eV_per_atom": -0.121, "structure_is_by_analogy": true}, {"formula": "VMo", "space_group": "Pm-3m", "share_of_atoms": 0.333, "formation_energy_eV_per_atom": -0.13, "structure_is_from": "OQMD"}, {"formula": "TiMo2", "space_group": "I4/mmm", "share_of_atoms": 0.25, "formation_energy_eV_per_atom": -0.147, "structure_is_from": "OQMD"}], "energy_above_that_mixture_meV_per_atom": 27}, "structure": {"cell": {"a": 4.345, "b": 6.146, "c": 13.024}, "sites": [["Ti", "2a", 0, 0, 0], ["V", "2d", 0.5, 0, 0.5], ["V", "4i", 0, 0, 0.3331], ["V", "4j", 0.5, 0, 0.1667], ["Mo", "4h", 0, 0.2449, 0.5], ["Mo", "8l", 0, 0.2525, 0.1688]], "relaxed_in": "r²SCAN", "before_relaxation": {"source": "a calculated one from the Alexandria database", "space_group": "Immm", "cell": {"a": 4.402, "b": 6.172, "c": 13.008}, "sites": [["Ti", "2a", 0, 0, 0], ["V", "2d", 0.5, 0, 0.5], ["V", "4i", 0, 0, 0.3329], ["V", "4j", 0.5, 0, 0.1666], ["Mo", "4h", 0, 0.2454, 0.5], ["Mo", "8l", 0, 0.2524, 0.1686]]}}, "notes_on_the_results": {"notes": ["The relaxed crystal is itself among the listed phases, one from Alexandria.", "No lower state came from starting with parallel or opposed spins."]}, "run_times": {"relaxation_and_ground_state": ["The learned potential PET-OMat, first guess at the structure, which DFT may not use (12 atoms): 11 s on 4 vCPUs (AMD EPYC).", "r²SCAN single point, 14 runs (12 atoms): from 14 s (192 k-points, light settings) to 35 s (192 k-points, spin-polarised, light settings) on 4 vCPUs (AMD EPYC), summing to 5.5 min.", "r²SCAN relaxation, 2 runs (12 atoms, 4 steps): 10 s (240 k-points) and 17 s (480 k-points) on 16 vCPUs (AMD EPYC).", "r²SCAN single point with band energies (12 atoms, 243 k-points, bands at 220 k-points): 14 s on 16 vCPUs (AMD EPYC).", "Together these used 34 vCPU-minutes."]}}